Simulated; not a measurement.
{"material": "ScSi on InAs(001)", "family": "semiconductors under one contact", "design": {"semiconductor": "InAs", "face": "(001)", "contact": "ScSi"}, "name": "ScSi on InAs(001)", "semiconductor": "InAs", "semiconductor_face": "(001)", "contact": "ScSi", "contact_structure": "CrB type", "contact_space_group": "Cmcm", "spin": "none, so any magnetic order is left out", "terminating_element": null, "segregated_element": null, "method": "Periodic cells of alternating semiconductor and contact, each with two interfaces and its own orientation of the contact, which takes the strain. The learned potential PET-MAD chose each cell's endings and arrangement. Our DFT code then relaxed all but the semiconductor's middle in r²SCAN (PAW, 480 eV). A barrier joins r²SCAN's Fermi level to the bulk's HSE06 band edges through the electrostatic potential in that middle, with spin–orbit coupling in the valence edge. It and the interface energy are means of the cell's two interfaces. The interface energy is against the bulk semiconductor and the strained contact, whose strain energy is the learned potential's, at the chemical potentials given, which are in the middle of any range that is left free, and against the pure element for any added atoms. That with no reservoir has each cell at the potentials that favour it least, of those that the two crystals allow. A relaxation has settled once its forces are under 0.12 eV/Å and the next step promises under 0.03 eV, or once they are under 0.35 eV/Å and two steps have gained under 0.03 eV.", "check_against_measurements": {"summary": "The calculated electron barriers were compared with 84 published values, for cleanly laid metals and a few silicides on 16 semiconductors, and their difference between two semiconductors under one contact was 0.42 eV off (root mean square), or 0.38 eV without two partly finished cases. Diamond, SiC, GaN and ZnO were then set aside, as their barriers had been 0.6 to 1.2 eV off in separate checks of changing the contact, and on the other eleven it was 0.30 eV off, against 0.58 eV for predicting none, with barriers that were 0.16 eV too low on average, and nearly 0.4 eV on ZnS, ZnTe and CdTe. The difference between two contacts on one III–V crystal was worse than predicting none, and so was that between two nitrides or other such compounds on Si or Ge. On Ge, counting a later comparison, six of the seven contacts that were calculated under 0.35 eV measure 0.49 to 0.60. The ordered alloys, InAs, GaSb, AlSb, AlP, BP, BAs, BeTe, CdSe, the polar faces of CdS, compound contacts on any of these but Si and Ge, hole barriers, interface energies and the effect of changing the face are unchecked.", "properties": {"electron barrier": {"bar": "missed, with an error in a change of 0.42 eV, against a bar of 0.40 and 1.50 for predicting no change, once two partly finished cases are counted", "least_change_taken_as_resolved": "0.45 eV"}}, "failed": {"a barrier's change between two contacts on one III–V crystal": "an error in a change of 0.22 eV, against a bar of 0.40 and 0.17 for predicting no change", "a barrier's change between two nitrides or other such compounds on Si or Ge": "an error in a change of 0.36 eV, against a bar of 0.40 and 0.26 for predicting no change"}}, "notes": ["arsenic's chemical potential is against its layers as r²SCAN relaxed them, which lie much further apart than in grey arsenic", "every interface is clean and at 0 K; the search lets the outer 3 to 4 Å of each crystal mix, which for a reactive metal can take up most or all of the contact, as that may be only 11 Å thick", "the search is short and can miss the lowest arrangement, and the barriers have no image lowering or band bending", "the k-mesh is shifted to leave out the zone's centre, so states at a band's very edge aren't sampled; a negative barrier means that the Fermi level lies in the band, and its size is rough", "VASP supplied the band edges' small steps from the k-mesh to the true extrema, and the spin–orbit shift"], "caution": "Some of these results are doubtful; see the notes after them.", "electron_barrier_eV": -0.46, "hole_barrier_eV": 0.71, "hse06_band_gap_eV": 0.25, "interface_energy_J_per_m2": -0.77, "interface_energy_with_no_reservoir_J_per_m2": 0.39, "values_are": "means over the cells", "cells_without_a_result": 0, "barrier_standard_error_eV": 0.22, "barrier_standard_error_is": "from the difference between a cell's two interfaces", "chemical_potentials_against_the_elements_eV": {"In": -0.39, "As": -0.39, "Sc": -0.89, "Si": -0.89}, "cells": [{"contact_face": "(010)", "contact_strains_percent": [5.5, -3.2], "area_angstrom2": 74.6, "formula": "As33In28Sc31Si21", "electron_barrier_eV": -0.46, "hole_barrier_eV": 0.71, "interface_energy_J_per_m2": -0.77, "rough_electron_barriers_at_the_semiconductors_upper_and_lower_faces_from_the_field_in_its_middle_eV": [-0.68, -0.25], "k_mesh": [4, 4, 1], "largest_force_eV_per_angstrom": 0.043, "relaxation_settled": true, "thickest_mixed_layer_angstrom": 2.3, "contact_atoms": 52, "contact_atoms_over_3.6_angstrom_from_the_semiconductors": 31, "structure_from_the_learned_potential": {"lattice_angstrom": [[8.638, 0.0, 0.0], [0.0, 8.638, 0.0], [-2.975, 3.109, 36.151]], "species": ["Si", "Si", "Si", "Si", "Si", "Sc", "Sc", "Sc", "Sc", "Sc", "Sc", "Sc", "Sc", "Sc", "Sc", "As", "As", "As", "As", "As", "In", "In", "In", "In", "As", "As", "As", "As", "In", "In", "In", "In", "As", "As", "As", "As", "In", "In", "In", "In", "As", "As", "As", "As", "In", "In", "In", "In", "As", "As", "As", "As", "In", "In", "In", "In", "As", "As", "As", "As", "In", "In", "In", "In", "As", "As", "As", "As", "In", "In", "In", "Sc", "In", "As", "As", "Si", "As", "As", "Sc", "Sc", "Sc", "Sc", "Sc", "Sc", "Sc", "Sc", "Sc", "Sc", "Si", "Si", "Si", "Si", "Si", "Si", "Si", "Si", "Si", "Si", "Sc", "Sc", "Sc", "Sc", "Sc", "Sc", "Sc", "Sc", "Sc", "Sc", "Si", "Si", "Si", "Si", "Si"], "cartesian_positions_angstrom": [[8.197, 0.855, -13.999], [4.73, 7.748, -13.997], [6.466, 4.3, -13.99], [2.995, 2.568, -13.971], [1.295, 6.032, -13.972], [7.341, 6.902, -13.448], [5.589, 1.699, -13.445], [0.411, 3.45, -13.423], [3.88, 5.149, -13.421], [2.144, 8.619, -13.377], [8.176, 0.864, -11.214], [4.748, 7.732, -11.213], [3.027, 2.555, -11.165], [1.26, 6.045, -11.162], [6.465, 4.303, -11.133], [5.622, 1.708, -10.787], [7.302, 6.892, -10.792], [0.452, 3.455, -10.725], [3.836, 5.146, -10.722], [2.144, 8.619, -10.597], [8.483, 8.468, -8.474], [4.45, 0.171, -8.478], [4.988, 4.469, -8.303], [7.965, 4.157, -8.297], [4.338, 6.601, -6.896], [4.289, 2.282, -6.926], [0.029, 6.349, -6.93], [-0.014, 2.031, -6.888], [6.478, 2.16, -5.344], [6.478, 6.478, -5.344], [2.16, 2.16, -5.344], [2.16, 6.478, -5.344], [6.478, 4.319, -3.818], [6.478, 0.0, -3.818], [2.16, 4.319, -3.818], [2.16, 0.0, -3.818], [0.0, 0.0, -2.29], [0.0, 4.319, -2.29], [4.319, 0.0, -2.29], [4.319, 4.319, -2.29], [0.0, 2.16, -0.764], [0.0, 6.478, -0.764], [4.319, 2.16, -0.764], [4.319, 6.478, -0.764], [2.16, 6.478, 0.764], [2.16, 2.16, 0.764], [6.478, 6.478, 0.764], [6.478, 2.16, 0.764], [2.16, 0.0, 2.29], [2.16, 4.319, 2.29], [6.478, 0.0, 2.29], [6.478, 4.319, 2.29], [4.319, 4.319, 3.818], [4.319, 0.0, 3.818], [0.0, 4.319, 3.818], [0.0, 0.0, 3.818], [4.319, 6.478, 5.344], [4.319, 2.16, 5.344], [0.0, 6.478, 5.344], [0.0, 2.16, 5.344], [6.475, 2.133, 6.864], [6.472, 6.495, 6.886], [2.154, 2.266, 6.836], [2.175, 6.48, 6.803], [6.375, 4.303, 8.378], [6.556, 8.63, 8.446], [2.128, 8.669, 8.356], [2.17, 4.399, 8.681], [4.353, 0.501, 9.796], [8.453, 3.668, 9.86], [4.428, 3.481, 10.028], [1.68, 6.768, 10.141], [8.545, 0.655, 10.186], [3.451, 7.425, 12.117], [0.088, 5.658, 12.152], [5.273, 4.026, 12.441], [6.871, 0.495, 12.491], [1.782, 2.232, 12.515], [4.336, 1.458, 12.751], [6.093, 6.574, 12.788], [7.841, 3.034, 12.81], [2.669, 4.762, 12.842], [0.854, 8.326, 12.865], [3.492, 7.414, 14.986], [0.04, 5.677, 14.997], [5.209, 3.964, 15.064], [6.949, 0.492, 15.114], [1.758, 2.223, 15.129], [6.089, 6.551, 15.605], [2.614, 4.843, 15.623], [0.91, 8.25, 15.636], [4.353, 1.352, 15.636], [7.81, 3.103, 15.642], [6.077, 2.231, 17.208], [0.882, 3.975, 17.203], [7.821, 7.389, 17.2], [4.344, 5.701, 17.176], [2.645, 0.48, 17.2], [6.93, 4.824, 17.831], [1.765, 6.545, 17.838], [0.039, 1.357, 17.842], [5.232, 8.266, 17.832], [3.484, 3.102, 17.824], [6.085, 2.226, 19.964], [0.888, 3.953, 19.965], [7.81, 7.405, 19.966], [4.353, 5.685, 19.949], [2.628, 0.494, 19.958], [6.944, 4.818, 20.602], [1.764, 6.544, 20.595], [0.035, 1.361, 20.603], [5.222, 8.272, 20.591], [3.488, 3.092, 20.573]]}, "structure_relaxed_in_r2scan": {"lattice_angstrom": [[8.638, 0.0, 0.0], [0.0, 8.638, 0.0], [-2.972, 3.111, 36.171]], "species": ["Si", "Si", "Si", "Si", "Si", "Sc", "Sc", "Sc", "Sc", "Sc", "Sc", "Sc", "Sc", "Sc", "Sc", "As", "As", "As", "As", "As", "In", "In", "In", "In", "As", "As", "As", "As", "In", "In", "In", "In", "As", "As", "As", "As", "In", "In", "In", "In", "As", "As", "As", "As", "In", "In", "In", "In", "As", "As", "As", "As", "In", "In", "In", "In", "As", "As", "As", "As", "In", "In", "In", "In", "As", "As", "As", "As", "In", "In", "In", "Sc", "In", "As", "As", "Si", "As", "As", "Sc", "Sc", "Sc", "Sc", "Sc", "Sc", "Sc", "Sc", "Sc", "Sc", "Si", "Si", "Si", "Si", "Si", "Si", "Si", "Si", "Si", "Si", "Sc", "Sc", "Sc", "Sc", "Sc", "Sc", "Sc", "Sc", "Sc", "Sc", "Si", "Si", "Si", "Si", "Si"], "cartesian_positions_angstrom": [[8.189, 0.853, -14.003], [4.735, 7.744, -14.0], [6.464, 4.296, -13.992], [2.995, 2.57, -13.971], [1.295, 6.028, -13.972], [7.339, 6.894, -13.465], [5.587, 1.7, -13.458], [0.405, 3.449, -13.432], [3.886, 5.148, -13.432], [2.145, 8.619, -13.391], [8.164, 0.88, -11.196], [4.759, 7.71, -11.196], [3.017, 2.552, -11.174], [1.27, 6.046, -11.172], [6.466, 4.3, -11.125], [5.63, 1.735, -10.797], [7.297, 6.863, -10.804], [0.459, 3.452, -10.716], [3.832, 5.145, -10.714], [2.144, 8.617, -10.644], [8.487, 8.51, -8.485], [4.44, 0.137, -8.492], [4.996, 4.443, -8.309], [7.956, 4.19, -8.307], [4.329, 6.573, -6.861], [4.291, 2.256, -6.909], [0.027, 6.382, -6.912], [-0.007, 2.068, -6.851], [6.478, 2.16, -5.344], [6.478, 6.478, -5.344], [2.16, 2.16, -5.344], [2.16, 6.478, -5.344], [6.478, 4.319, -3.818], [6.478, 0.0, -3.818], [2.16, 4.319, -3.818], [2.16, 0.0, -3.818], [0.0, 0.0, -2.29], [0.0, 4.319, -2.29], [4.319, 0.0, -2.29], [4.319, 4.319, -2.29], [0.0, 2.16, -0.764], [0.0, 6.478, -0.764], [4.319, 2.16, -0.764], [4.319, 6.478, -0.764], [2.16, 6.478, 0.764], [2.16, 2.16, 0.764], [6.478, 6.478, 0.764], [6.478, 2.16, 0.764], [2.16, 0.0, 2.29], [2.16, 4.319, 2.29], [6.478, 0.0, 2.29], [6.478, 4.319, 2.29], [4.319, 4.319, 3.818], [4.319, 0.0, 3.818], [0.0, 4.319, 3.818], [0.0, 0.0, 3.818], [4.319, 6.478, 5.344], [4.319, 2.16, 5.344], [0.0, 6.478, 5.344], [0.0, 2.16, 5.344], [6.476, 2.129, 6.886], [6.469, 6.494, 6.904], [2.15, 2.259, 6.873], [2.182, 6.455, 6.828], [6.371, 4.306, 8.371], [6.564, 8.625, 8.452], [2.16, 8.647, 8.325], [2.169, 4.39, 8.663], [4.358, 0.495, 9.839], [8.456, 3.696, 9.909], [4.427, 3.468, 10.05], [1.701, 6.804, 10.158], [8.559, 0.671, 10.21], [3.451, 7.425, 12.128], [0.083, 5.678, 12.144], [5.261, 4.022, 12.441], [6.862, 0.498, 12.486], [1.778, 2.234, 12.488], [4.339, 1.47, 12.768], [6.096, 6.564, 12.778], [7.832, 3.024, 12.817], [2.638, 4.76, 12.856], [0.854, 8.33, 12.868], [3.486, 7.408, 15.01], [0.041, 5.676, 15.012], [5.208, 3.962, 15.07], [6.951, 0.496, 15.125], [1.761, 2.227, 15.132], [6.083, 6.546, 15.6], [2.607, 4.841, 15.629], [0.917, 8.251, 15.636], [4.357, 1.354, 15.628], [7.804, 3.1, 15.634], [6.075, 2.232, 17.221], [0.893, 3.971, 17.221], [7.814, 7.393, 17.223], [4.35, 5.698, 17.202], [2.636, 0.479, 17.212], [6.942, 4.827, 17.822], [1.763, 6.544, 17.826], [0.034, 1.357, 17.831], [5.223, 8.264, 17.82], [3.486, 3.097, 17.818], [6.084, 2.227, 19.991], [0.894, 3.957, 19.993], [7.813, 7.409, 19.991], [4.358, 5.683, 19.972], [2.624, 0.498, 19.976], [6.948, 4.821, 20.59], [1.768, 6.549, 20.597], [0.033, 1.362, 20.596], [5.213, 8.268, 20.595], [3.491, 3.092, 20.579]]}}], "notes_on_the_results": {"notes": ["in cell 1 the two interfaces together are rich in the semiconductor's anions, as the search could choose among a face's endings and add atoms; a real contact with fewer to draw on could have another barrier", "at electron barriers under 0.11 eV the Fermi level is inside r²SCAN's own conduction band, whose electrons may hold the barrier up", "in its cell the two crystals have mixed, so the interface isn't abrupt: the barrier there is that of the mixed layer found, and not of the contact's own crystal and face, and the interface energy includes the heat of that reaction, as far as this thin cell and short search let it go", "the search could add or remove atoms at the chemical potentials given, as if from a reservoir, and the interface energy includes what that gained; had the two crystals been their only source, with pure elements left over, the same cells would give 0.39 J/m², or less if those elements reacted in turn"]}, "run_times": ["structure search with the learned potential PET-MAD, 2 runs (113 to 116 atoms): 559 to 797 s each on 16 vCPUs (AMD EPYC, Intel Xeon).", "r²SCAN relaxation in our DFT code (113 atoms): 163 s on 16 vCPUs (Intel Xeon).", "r²SCAN single point in our DFT code (113 atoms): 813 s on 16 vCPUs (Intel Xeon)."]}